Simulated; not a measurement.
{"formula": "Ba4Mn2PtO10", "space_group": "Cmce", "property": "magnetic ground state among collinear orders", "method": {"name": "r²SCAN+U (U = 1.7 eV on Mn)", "program": "dft", "known_error": "On oxides and halides with a U in our tests, it told rightly whether a magnet has a net moment or is an antiferromagnet in 158 of 184, missed measured ordered moments by 0.3 μB on average, and gave an order to 10 of 11 that really have none. Its competing phases and elements may have used any of our builds. Put on one zero, their energies agreed within 0.13 meV per atom in nine of ten, but about one magnetic run in fifty ended in another state."}, "notes": ["The moments are spins alone, and a site's is that within a sphere whose radius is about 0.4 of its atom's shortest bond.", "A label such as O3 counts that element's sites, in the structure's order.", "The values with spin–orbit coupling rest on a further run, with no atom moved and the spins started along c. All the others leave it out.", "In our tests on oxides, the gap in r²SCAN with a U missed measured ones by 0.5 eV on average, and was about as often too wide as too narrow.", "With spin–orbit coupling a gap in r²SCAN+U is usually too narrow, so it needn't be nearer the real one than the gap without."], "caution": "Some of these results are doubtful; see the notes after them.", "structure": {"cell": {"a": 5.689, "b": 13.194, "c": 13.088}, "sites": [["Ba", "8f", 0, 0.0326, 0.3575], ["Ba", "8f", 0, 0.239, 0.1141], ["Mn", "8f", 0, 0.1313, 0.844], ["Pt", "4a", 0, 0, 0], ["O", "8e", 0.25, 0.3782, 0.25], ["O", "8f", 0, 0.0301, 0.1516], ["O", "8f", 0, 0.2322, 0.3468], ["O", "16g", 0.2216, 0.1111, 0.9567]], "relaxed_in": "r²SCAN+U (U = 1.7 eV on Mn)", "starting_structure": "a guess, made by putting other elements into another crystal's structure, and relaxing or resizing it with learned potentials"}, "values": {"magnetic_order": "antiferromagnetic", "kind_of_order_is_decided_in_this_method": true, "net_moment_μB_per_formula_unit": 0.0, "site_moments_μB": {"Mn": [2.47, -2.47], "O3": [0.03, -0.03]}, "with_spin_orbit": {"sizes_of_spin_moments_μB": {"Mn": 2.47}}, "without_it_on_the_same_k_points": {"sizes_of_spin_moments_μB": {"Mn": 2.47}}, "list_of_orders": [{"order": "the ground state's order (spins opposed in all of the Mn–Mn pairs at 3.77 Å, all at 5.36 Å and all at 5.87 Å)", "energy_meV_per_magnetic_atom": -8.2}, {"order": "spins opposed in all of the Mn–Mn pairs at 3.77 Å, all at 5.36 Å and none at 5.87 Å", "energy_meV_per_magnetic_atom": -7.6}, {"order": "spins opposed in all of the Mn–Mn pairs at 3.77 Å, none at 5.36 Å and all at 5.87 Å", "energy_meV_per_magnetic_atom": -7.2}, {"order": "spins opposed in all of the Mn–Mn pairs at 3.77 Å, none at 5.36 Å and none at 5.87 Å", "energy_meV_per_magnetic_atom": -7.0}, {"order": "parallel spins", "energy_meV_per_magnetic_atom": 0}]}, "ground_state": {"method": "r²SCAN+U", "program": "dft", "energy_above_hull_meV_per_atom": 0}, "notes_on_the_results": {"notes": ["By their coarse meshes of k-points, the list's energies can be several meV off.", "Spins are opposed in all of the Mn–Mn pairs at 3.76 Å and in all at 5.35 Å. The spins form alternating (001) layers, 2.5 to 4.1 Å apart. The pairs that O bridges at over 140° are Mn–O–Mn at 3.76 Å (172°), all opposed.", "This is the lowest state found from 13 collinear starts. The list's distances and energies, per Mn, are from rougher runs with fewer k-points, on the structure relaxed from parallel spins. With the two compared states relaxed and with the full k-points, this state lies 11.4 meV per Mn below parallel spins. The list leaves out further states, from −4.8 up.", "The ground state's band edges weren't searched for again with spin–orbit coupling, so its gap with that may be too wide."]}}